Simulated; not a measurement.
{"formula": "Li2C2O4", "space_group": "P2_1/c", "property": "effective masses", "method": {"name": "r²SCAN without spin–orbit coupling or phonons, as the bare bands' conductivity masses, averaged over each edge's carriers at 300 K", "program": "The DFT code and BoltzTraP2 26.3.1"}, "notes": ["A carrier's mass is the harmonic mean over directions.", "The distance to the next band is the least at one k-point, among the states within 0.1 eV of the edge.", "Values are capped at 50 mₑ. A heavier mass is only rough, and the interpolation's noise can make it far too light.", "Coordinates of k are in the reciprocal axes of the conventional cell.", "The remaining notes are on the crystal's structure and ground state.", "The gap in r²SCAN is typically 20 to 30% too narrow, by our tests."], "caution": "Some of these results are doubtful; see the notes after them.", "values": {"electron_mass_mₑ": 3.6, "electron_masses_by_direction_mₑ": {"along a": 2.1, "along b": 3.0, "normal to the ab plane": "over 50"}, "electron_density_of_states_mass_mₑ": 7.3, "effective_density_of_conduction_states_at_300_K_per_cm3": 5e+20, "conduction_bottom_at": "zone-boundary point k = (0, 0.5, 0)", "distance_to_the_next_conduction_band_eV": 0.0, "hole_mass_mₑ": 4.1, "hole_masses_by_direction_mₑ": {"along b": 1.7, "at 3° from a": 8.3, "at 3° from the normal to the ab plane": 34}, "hole_density_of_states_mass_mₑ": 17, "effective_density_of_valence_states_at_300_K_per_cm3": 1.7e+21, "valence_top_at": "zone-boundary point k = (0, 0.5, 0.5)", "distance_to_the_next_valence_band_eV": 0.0}, "structure": {"cell": {"a": 3.327, "b": 5.145, "c": 9.304, "beta": 104.84}, "sites": [["Li", "4e", 0.1396, 0.0226, 0.2097], ["C", "4e", 0.4037, 0.1343, 0.5096], ["O", "4e", 0.1514, 0.2252, 0.3976], ["O", "4e", 0.5126, 0.2354, 0.6368]], "relaxed_in": "r²SCAN", "starting_structure": "a calculated one from the Materials Project"}, "ground_state": {"method": "r²SCAN", "program": "dft", "energy_above_hull_meV_per_atom": 59, "magnetic_order": "none"}, "notes_on_the_results": {"notes": ["The conduction band comes within 0.02 eV of its bottom at the zone-boundary point k = (0, 0.5, 0.5) too.", "Electrons, whose edge lies at the zone-boundary point k = (0, 0.5, 0): 2.06 mₑ along a, 3.01 along b and 88 normal to the ab plane, with a harmonic mean of 3.62. Their band comes within 0.02 eV of that edge at the zone-boundary point k = (0, 0.5, 0.5), where the gap counts as direct. Their density-of-states mass, with all bands and valleys, is 7.34 mₑ. Two bands meet at the edge.", "Two bands meet at the valence top."], "on_the_method": {"known_error": "We have no test on bands as narrow as its electrons' and holes', whose masses depend strongly on the functional, and whose real carriers often hop as small polarons."}}, "run_times": {"this_property": ["r²SCAN single point with band energies, 5 runs (16 atoms, 60 k-points): from 6 s (bands at 109 k-points) to 9 s (bands at 287 k-points) on 16 vCPUs (AMD EPYC), summing to 34 s.", "r²SCAN single point with band energies (16 atoms, 60 k-points, bands at 2 k-points): 8 s on 4 vCPUs (AMD EPYC).", "BoltzTraP2, band interpolation and Boltzmann transport (16 atoms, 6 bands, 617 irreducible k-points): 13 s on 4 vCPUs (AMD EPYC).", "Together these used 10 vCPU-minutes."]}}